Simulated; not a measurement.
{"formula": "Pd8AuSi2", "space_group": "P1", "property": "Mössbauer parameters", "of": {"nucleus": "197Au"}, "method": {"name": "r²SCAN", "program": "dft", "known_error": "Those of linear gold(I) were 11 to 38% too small, and those of square-planar gold(III) up to 1.9 mm/s off, most of all where the measured one is near zero."}, "notes": ["Spin–orbit coupling is left out, which can move the gradients at and beside Au. In our tests it moved some heavy elements' by next to nothing, and Bi's in Bi₂Se₃ by over half."], "structure": {"cell": {"a": 4.708, "b": 5.652, "c": 7.151, "alpha": 111.5, "beta": 102.55, "gamma": 99.85}, "sites": [["Pd", "1a", 0, 0, 0], ["Pd", "1a", 0.0215, 0.8426, 0.3779], ["Pd", "1a", 0.0583, 0.497, 0.9676], ["Pd", "1a", 0.3904, 0.8272, 0.778], ["Pd", "1a", 0.4162, 0.2845, 0.7202], ["Pd", "1a", 0.542, 0.0311, 0.3339], ["Pd", "1a", 0.5891, 0.3459, 0.1336], ["Pd", "1a", 0.7839, 0.5901, 0.5924], ["Au", "1a", 0.1732, 0.3928, 0.3802], ["Si", "1a", 0.62, 0.7002, 0.0409], ["Si", "1a", 0.828, 0.0536, 0.6758]], "relaxed_in": "r²SCAN", "starting_structure": "a calculated one from the Alexandria database"}, "values": {"sites": {"Au": {"isomer_shift_mm_per_s": null, "quadrupole_splitting_mm_per_s": 1.04, "Vzz_1e21_V_per_m2": 9.63, "asymmetry": 0.3, "Vzz_axis": "at 87° to its shortest bond (to Pd)"}}}, "ground_state": {"method": "r²SCAN", "program": "dft", "energy_above_hull_meV_per_atom": 70, "magnetic_order": "none"}, "notes_on_the_results": {"notes": ["The parameters are for atoms at rest. Velocities are for the γ ray of 77.3 keV. The splitting has the sign of eQVzz, for the ground level's tabulated quadrupole moment Q of +547 mb (Stone, IAEA, INDC(NDS)-0833, 2021).", "At Au the isomer shift comes out as +1.26 mm/s.", "By Löwdin's projections in the DFT code, Au's d orbitals hold 9.73 electrons, and dxy + dx²−y² − (dxz + dyz)/2 − dz² is −0.05, with z along the axis of Vzz. These counts move charge from anions to cations, so they compare only between sites with like neighbours, and to about 0.03 electron. A positive imbalance makes Vzz more positive, but uneven p orbitals, which aren't counted, often outweigh it.", "The isomer shift is against a source in Pt, from the density at the nucleus by a straight line that is fitted to the measured shifts of 12 sites. It misses those by nearly a fifth of their range, so the shift isn't given as a value."]}, "run_times": {"this_property": ["r²SCAN single point with electric field gradients (11 atoms, 1,260 k-points): 98 s on 16 vCPUs (Intel Xeon).", "r²SCAN single point with electric field gradients on a coarser k-mesh as a check (11 atoms, 616 k-points): 2.0 min on 4 vCPUs (Intel Xeon).", "r²SCAN single point (11 atoms, 616 k-points): 97 s on 16 vCPUs (Intel Xeon).", "Together these used 60 vCPU-minutes."]}}